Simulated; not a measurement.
{"formula": "Li3Y3USe8", "space_group": "R-3m", "property": "band gap", "method": {"name": "HSE06, without phonons or spin–orbit coupling", "program": "dft", "known_error": "We have no test on such magnets, and in our tests on four magnetic dioxides of actinides HSE06 missed the measured gap by 0.3 eV on average."}, "notes": ["Whether the gap is direct is judged in the zone of the magnetic cell, which is twice as large as the crystal's primitive cell and folds its bands.", "Spin–orbit coupling, which is left out, splits a partly filled f shell, and may change this gap markedly.", "The remaining notes are on the crystal's structure and ground state.", "A partly filled 5f shell has several states in r²SCAN, and a calculation can end in one that is up to 0.1 eV per atom above the lowest, with another gap and another ranking of the magnetic orders.", "The ground state's moments on uranium are the spins alone, without the orbital moments that spin–orbit coupling brings. The real moments on uranium, and their order, may be quite different, or they may vanish.", "r²SCAN puts the filled 5f levels of uranium too high and the empty ones too low, so the real gap may be much wider than r²SCAN's.", "r²SCAN+rVV10 can choose the wrong magnetic order, or give one to a crystal that really has none."], "caution": "The crystal's structure or ground state is in some doubt; see the notes after the results.", "values": {"band_gap_eV": 2.28, "gap_type": "direct", "least_direct_gap_eV": 2.28, "band_gap_with_spin_orbit_eV": null}, "structure": {"cell": {"a": 8.155, "c": 19.202}, "sites": [["Li", "9d", 0.5, 0, 0.5], ["Y", "9e", 0.5, 0, 0], ["U", "3a", 0, 0, 0], ["Se", "6c", 0, 0, 0.2487], ["Se", "18h", 0.1657, 0.8343, 0.0835]], "relaxed_in": "r²SCAN+rVV10", "starting_structure": "a calculated one from the Alexandria database"}, "ground_state": {"method": "r²SCAN+rVV10", "program": "dft", "energy_above_hull_meV_per_atom": 22, "band_gap_eV": 0.88, "band_gap_with_spin_orbit_eV": 0.72, "magnetic_order": "antiferromagnetic"}, "notes_on_the_results": {"notes": ["HSE06 with spin–orbit coupling isn't set up here for magnets. The change that the coupling makes in r²SCAN+rVV10 would leave a gap of 2.13 eV, but what it does to this partly filled shell there needn't hold in HSE06.", "The remaining notes are on the crystal's structure and ground state.", "A distortion to a lower symmetry shifts atoms by up to 0.02 Å, which is averaged out in the structure that is given.", "The ground state's band edges weren't searched for again with spin–orbit coupling, so its gap with that may be too wide."]}, "run_times": {"this_property": ["HSE06 single point with band energies, with its SCF unconverged (30 atoms, 12 k-points, bands at 6 k-points, spin-polarised): 5.5 min on 32 vCPUs (Intel Xeon).", "HSE06 single point with band energies, 2 runs (30 atoms, 12 k-points, bands at 6 k-points, spin-polarised): 56 to 89 min each on 32 vCPUs (Intel Xeon).", "PBEsol+U single point, 2 runs (30 atoms, 4 k-points, spin-polarised): 73 s to 18 min each on 4 vCPUs (Intel Xeon).", "PBEsol+U search for the lowest filling of the orbitals (30 atoms, 4 k-points, spin-polarised, light settings): 16 min on 4 vCPUs (Intel Xeon).", "Together these used 83 vCPU-hours."]}}